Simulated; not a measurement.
{"formula": "Au6InO8Cl", "space_group": "Fm-3m", "property": "optical response and colour of a metal", "method": {"name": "r²SCAN", "program": "dft", "known_error": "In our tests on 21 metals, its reflectance near 633 nm missed the measured one by 4 percentage points in the median, but by 19 to 28 in copper, TiN and AuAl₂, and in an earlier test by 38 in VN."}, "notes": ["The spectrum is that of independent particles, without local fields or spin–orbit coupling. The free electrons' damping isn't calculated, but taken as 0.1 eV. The transitions between bands are smeared by 0.1 eV, and their lifetimes, which would smooth peaks and dips, are left out.", "A reflectance is a flat surface's at normal incidence, and the colour is that of its mirror reflection in daylight. They and ε are means over polarisations. The film is free-standing and has that mean ε, and the sunlight is AM1.5G. The sphere is far smaller than the wavelength, and a value for a range is a mean over photon energy.", "r²SCAN puts the filled d bands of Au too high, so any transitions from them begin too low, in a true metal by some tenths of an eV.", "The lowest plasmon is taken as the first energy at which ε₁ rises through zero with an ε₂ under 2, or under 5 if that zero is sharp. The strongest peak of energy loss can lie far higher."], "values": {"unscreened_plasma_energy_of_free_electrons_eV": 2.03, "lowest_plasmon_eV": 1.27, "interband_onset_eV": null, "width_of_clear_window_above_plasmon_eV": 0.0, "reflectance_percent": {"450 nm": 29, "550 nm": 17, "633 nm": 13, "650 nm": 14}, "permittivity_at_633_nm": {"ε1": 3.8, "ε2": 1.9}, "interband_ε2": {"0.5 eV": 21, "0.75 eV": 7.3, "1 eV": 2.5, "1.25 eV": 1.5, "1.5 eV": 1.5, "2 eV": 1.5, "3 eV": 7.9, "5 eV": 4.1}, "colour_CIELAB": {"L*": 48, "a*": 2, "b*": -20, "C*": 20}, "sunlight_absorbed_by_an_opaque_piece_percent": 70, "daylight_through_a_10_nm_film_percent": 83, "absorption_of_a_small_sphere_in_water_um2_per_um3": {"400 to 700 nm": 6.1, "700 to 1350 nm": 17}, "mean_interband_ε2_from_800_to_2500_nm": 4.8}, "structure": {"cell": {"a": 9.898}, "sites": [["Au", "24d", 0, 0.25, 0.25], ["In", "4a", 0, 0, 0], ["O", "32f", 0.137, 0.137, 0.137], ["Cl", "4b", 0.5, 0.5, 0.5]], "relaxed_in": "r²SCAN", "starting_structure": "a calculated one, made by putting other elements into a structure from the Materials Project or the Crystallography Open Database and relaxing it with the learned potential PET-OMat"}, "ground_state": {"method": "r²SCAN", "program": "dft", "energy_above_hull_meV_per_atom": 91, "magnetic_order": "none"}, "notes_on_the_results": {"notes": ["With the transitions between bands, the lowest plasmon lies at 1.27 eV, where the mean ε₁ rises through zero and ε₂, with the free electrons' part, is 1.7.", "Up to 8 eV, the mean ε₂ of the transitions between bands has local peaks of 2.2 at 1.9 eV, 8.0 at 3.0 eV, 5.0 at 6.3 eV and 6.5 at 7.6 eV. It is already over 1 at 0.3 eV, the lowest energy that is looked at, so no onset is given. But it falls under 1 higher up. Counting only energies below 5 eV, it stays there longest from 2.16 eV, and that stretch ends at 2.49 eV. It is over 1 at the plasmon, so no clear window, in which it would stay under 1, opens there.", "Between 0.5 and 5 eV, a small sphere of it in water absorbs with its most prominent peak at 1.09 eV, where its cross-section for each volume is 51 μm² per μm³ and ε is −3.1 + 2.2i. The sphere's plasmon needs ε₁ near −3.5 and a small ε₂.", "The remaining notes are on the crystal's structure and ground state.", "Spin–orbit coupling takes the ground state's density of states at the Fermi level from 0.43 to 0.27 per eV per atom."]}, "run_times": {"this_property": ["r²SCAN single point with independent-particle optics (16 atoms, 7×7×7 k-mesh, 166 bands, k·p interpolation between the k-points): 61 s on 4 vCPUs (Intel Xeon)."]}}